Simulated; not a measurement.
{"formula": "Sr2La4Sb3O2", "space_group": "I4/mmm", "property": "plasma frequency and Fermi velocity", "method": {"name": "r²SCAN+rVV10", "program": "The DFT code and BoltzTraP2 26.3.1", "known_error": "In our tests on 28 metals, its plasma frequencies missed the measured ones by 13% in the median and were mostly too high, most of all in the magnets Fe and FeSn, at 1.7 and 2.6 times the measured."}, "notes": ["BoltzTraP2 interpolated the bands from 198 irreducible k-points. The sums over the Fermi surface are at 300 K, without spin–orbit coupling. The plasma frequency is Drude's, unscreened. All electrons are taken to have one mean free path λ, which isn't calculated. Correlations that make electrons heavier are left out."], "values": {"plasma_frequency_eV": 2.35, "rms_fermi_velocity_1e5_m_per_s": 4.89, "resistivity_times_mean_free_path_1e-16_ohm_m2": 48.3, "lowest_plasma_frequency_eV": 0.29, "highest_plasma_frequency_eV": 2.87, "resistivity_times_mean_free_path_along_best_axis_1e-16_ohm_m2": 32.3, "resistivity_times_mean_free_path_along_worst_axis_1e-16_ohm_m2": null}, "structure": {"cell": {"a": 4.899, "c": 26.402}, "sites": [["Sr", "4e", 0, 0, 0.3031], ["La", "8g", 0, 0.5, 0.082], ["Sb", "2a", 0, 0, 0], ["Sb", "4e", 0, 0, 0.1743], ["O", "4e", 0, 0, 0.3993]], "relaxed_in": "r²SCAN+rVV10", "starting_structure": "a calculated one from the Alexandria database"}, "ground_state": {"method": "r²SCAN+rVV10", "program": "dft", "energy_above_hull_meV_per_atom": 33, "magnetic_order": "none"}, "notes_on_the_results": {"notes": ["The plasma frequency is 2.87 eV in the ab plane and 0.29 along c, with a root mean square of 2.35. On their own k-mesh, these sums have 0.25 states per eV and atom at the Fermi level.", "The resistivity times λ is 32.3 × 10⁻¹⁶ Ω m² in the ab plane and 3200 along c, with a harmonic mean of 48.3. A product of over 999 isn't given as a value, since it is only rough, and the k-mesh's noise can make it far too low."]}, "run_times": {"this_property": ["r²SCAN+rVV10 single point with band energies, 5 runs (11 atoms, 128 k-points): from 9 s (bands at 35 k-points) to 42 s (bands at 320 k-points) on 16 vCPUs (AMD EPYC), summing to 2.1 min.", "BoltzTraP2, band interpolation and Boltzmann transport, 3 runs (11 atoms, 4 bands): from 3 s (35 irreducible k-points) to 4 s (198 irreducible k-points) on 4 vCPUs (Intel Xeon), summing to 11 s.", "Together these used 34 vCPU-minutes."]}}